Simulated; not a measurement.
{"formula": "BaRhAgSn2", "space_group": "I-4m2", "property": "orbital make-up of the electronic states", "method": {"name": "r²SCAN, with Löwdin's projections of the states", "program": "our DFT code", "known_error": "In our tests on 61 crystals, our DFT code and VASP agreed within 0.05 eV on a centre and 1 point on a share nine times in ten, but another choice of orbitals often changes a share by 10 to 60% of itself, and typically moves a centre by 0.1 eV, or by 0.3 for an early metal's d and 0.7 for a metal's p."}, "notes": ["Our DFT code projects the states on free atoms' orbitals, made orthogonal by Löwdin's method, and our own script averages over energy, so counts and shares are approximate.", "A shell's centre is the mean energy of the middle 80% of its filled states, over all its element's atoms, and its marks are the means around their 10% and 90% points. Its count includes its share of the bonds, so a formally empty shell has one too.", "Energies are from the Fermi level, and states are counted down to −12 eV, or −17 for Ba 5p, Sn 5s and Sn 5p. A shell may have gaps between its marks, so its centre is a mean and needn't be a level. Weight in a distant band can pull a mark far out, and the centre too.", "Densities of states are of both spins, and are converged to about 5%, except beside narrow peaks and in dips. Those at the Fermi level are averaged over about 0.1 eV, so beside a steep edge they take in its tail.", "The rest of the states lies in shells that aren't named, such as most elements' outer s, or in no orbital, as between the atoms. Most metals' empty p shells aren't projected on, so their neighbours' counts and shares take in part of that weight.", "The empty d shell of Ba is projected on for the shares, and not for the counts.", "The d shell of Ba is wide enough to take in part of the neighbours' states, so its weight at the Fermi level can be too high.", "These states are calculated without spin–orbit coupling, which would split Ba 5p and Sn 5p."], "values": {"filled_shells": {"Ba 5p": {"electrons_per_atom": 6.0, "centre_eV": -13.65, "lower_mark_eV": -13.8, "upper_mark_eV": -13.3}, "Rh 4d": {"electrons_per_atom": 8.6, "centre_eV": -1.9, "lower_mark_eV": -3.1, "upper_mark_eV": -0.6}, "Ag 4d": {"electrons_per_atom": 9.8, "centre_eV": -5.35, "lower_mark_eV": -6.0, "upper_mark_eV": -4.4}, "Sn 5s": {"electrons_per_atom": 1.6, "centre_eV": -7.53, "lower_mark_eV": -8.8, "upper_mark_eV": -2.9}, "Sn 5p": {"electrons_per_atom": 3.1, "centre_eV": -2.55, "lower_mark_eV": -5.8, "upper_mark_eV": -0.4}}, "states_at_the_fermi_level_per_eV_per_atom": 0.72, "mean_states_per_eV_per_atom_in_ranges_from_the_fermi_level": {"−1.5 to 0 eV": 0.69, "−0.3 to 0 eV": 0.74, "0 to 0.3 eV": 0.67, "0 to 1.5 eV": 0.44}, "shares_at_the_fermi_level_percent": {"Sn 5p": 37, "Rh 4d": 31, "Ba 5d": 19, "Sn 5s": 4, "Ag 4d": 3, "the rest": 7}, "states_at_the_fermi_level_per_eV_per_atom_of_its_element": {"Ba 5d": 0.69, "Rh 4d": 1.1, "Ag 4d": 0.099, "Sn 5s": 0.064, "Sn 5p": 0.66}}, "structure": {"cell": {"a": 4.774, "c": 11.256}, "sites": [["Ba", "2a", 0, 0, 0], ["Rh", "2c", 0, 0.5, 0.25], ["Ag", "2d", 0, 0.5, 0.75], ["Sn", "4e", 0, 0, 0.3623]], "relaxed_in": "r²SCAN", "starting_structure": "a calculated one from the Open Quantum Materials Database"}, "ground_state": {"method": "r²SCAN", "program": "our DFT code", "energy_above_hull_meV_per_atom": 105, "magnetic_order": "none"}, "notes_on_the_results": {"notes": ["Within 1.5 eV of the Fermi level the density of states, per eV and atom and averaged over about 0.1 eV, is highest (1.50) at the lower end of that range. Within 1.5 eV of the Fermi level it is lowest (0.24) at the upper end of that range."]}, "run_times": {"this_property": ["Our DFT code, r²SCAN single point with density of states, 2 runs (5 atoms, 8×8×8 k-mesh, 15×15×15 k-mesh for the density of states): 48 s to 1.9 min each on 4 vCPUs.", "Of these, the runs added for the analysis of the shells (methods run: r²SCAN) used 7.6 vCPU-minutes.", "Of these, the runs added for the analysis of the Fermi level (methods run: r²SCAN) used 3.2 vCPU-minutes.", "A calculation may also rest on runs that weren't added for it."]}}